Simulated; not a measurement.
{"material": "amorphous Si₄O₅N₂", "defect": "Zr in place of Si", "method": "These results are calculated by density functional theory, in the hybrid HSE06 unless a key names another functional. The film is modelled by 6 periodic cells, with no surface, which were chosen from 32 for a low energy, a wide gap and few dangling bonds. First learned NEP potentials quenched them from the melt at about 4 K/ps and a chosen density, with springs against gas molecules, and the learned PET-MAD-S 1.6 annealed those. r²SCAN then aged each by keeping whichever of over 100 local disturbances lowered it, and r²SCAN+rVV10 relaxed it to zero stress. Plain r²SCAN then relaxed its atoms once more. Each site is a random Si atom of a cell. The film only relaxes about the defect, and isn't melted or annealed with it, so an impurity that was there during growth may be bonded otherwise. Our plane-wave PAW DFT code relaxed each charge at fixed volume and spin, first in r²SCAN (500 eV) from distorted starts and from the neighbouring charges' structures, and then in HSE06 (450 eV) from the best of those, at the k-point (¼, ¼, ¼), with Γ too for the band edges. Spin–orbit coupling and zero-point motion are left out. Charged cells have Kumagai and Oba's correction, and vertical levels that of Gake et al., both in our own code, with the film's dielectric constants from perturbation theory in r²SCAN, at Γ in one to three of its cells.", "known_error": "In our tests, mostly on vacancies, H and main-group guests in oxides and nitrides, a site's thermodynamic level in HSE06 moved by 0.05 eV in VASP at the same structures (root mean square), by 0.2 in a cell four times as large, and by 0.2 with 60% more starts, which moved a mean of six sites by 0.1. Most hardly moved, and a few by 1 eV or more. Those starts moved HSE06's vertical levels by 0.4 eV, and formation energies in both HSE06 and r²SCAN by 0.2, apart from two sites in Si₃N₄. Where we compared them, HSE06's gaps of such cells lay from about 1.5 eV under measured ones (SiO₂ and AlN) to about 1 over (Nb₂O₅), so whether a level near an edge is in a real film's gap isn't settled.", "check_against_measurements": "We found no measured level of an identified defect in an amorphous nitride. In HSE06, eleven vertical levels in amorphous oxides were 0.9 eV from measured absorption, photoemission and detrapping energies (root mean square), which misses our bar of 0.6, though an absorption also has the attraction that these leave out. The error in a change was 1.2 eV, against 2.1 for predicting none. HSE06's thermodynamic levels in two silicate glasses failed against redox potentials in melts: under 80% of pairs were in order, and changes were worse than predicting none. A melt compensates each charge and these cells don't, and the errors follow the defect's charge, by about 1 eV for each unit.", "warnings": ["Some of these results are doubtful; see the notes after them."], "definitions": "A level is the Fermi level at which two relaxed charges are equal in energy, whatever barrier lies between them. A vertical level keeps the atoms of its first charge, and has no attraction between electron and hole. Each method's edges are its own highest filled and lowest empty levels of the same cell with nothing added. They can be tail states, and they and the film's own traps can lie on the miscoordinated atoms that a fast quench leaves. U is the level at which a charge gains an electron less that at which it loses one. It is given only at sites where every carrier is on or beside the defect, and the spin on the Zr changes in both steps with no bond between anions made or broken, so its mean needn't be the difference of the mean levels. A carrier counts as spread if under about half of it lies in a sphere of 15 atoms' volume. So small a cell can't hold a shallow, hydrogen-like state. A state with no unpaired electron is spin-restricted. Each method has its own state of each charge, which is the lowest that it found, except that one with a spread carrier has to be 0.7 eV lower to count, and one with a carrier trapped elsewhere 0.5 eV. Charges that weren't tried can be lower, as the film itself can trap further carriers. A bond is any contact within 0.45 Å of the covalent radii's sum that no third atom bridges at over 80°. Formation energies have the Fermi level at the method's own valence edge, and exchange atoms with ω-Zr and Si. They leave out what the glass itself gained, where undoing the defect shows a gain. If the Zr held all the change, its formal valence would be the charge plus 4. An atom's spin or share is that in its Voronoi cell.", "charges_tried": ["+1", "0", "−1"], "site": "4 of 6", "place_angstrom": [0.36, 1.9, 10.71], "bonds_of_the_Si_that_was_there_in_r2scan": "O at 1.63, O at 1.63, O at 1.65, N at 1.73 Å", "the_host_cells_atoms_by_number_of_bonds_in_r2scan": {"N": {"3": 20}, "O": {"2": 50}, "Si": {"4": 40}}, "structure_before_relaxing_made_from_the_r2scan_host": {"lattice_angstrom": [[11.634, 0.081, 0.13], [0.072, 10.887, 0.218], [0.131, 0.229, 11.407]], "positions_angstrom": {"N1": [5.5, 7.4, 11.11], "N2": [5.78, 10.94, 4.86], "N3": [0.69, 7.97, 0.64], "N4": [2.12, 9.98, 9.23], "N5": [9.8, 7.62, 12.07], "N6": [10.91, 5.09, 2.33], "N7": [3.94, 0.5, 9.6], "N8": [4.57, 8.75, 9.26], "N9": [9.28, 4.69, 0.34], "N10": [4.95, 4.87, 10.03], "N11": [6.13, 4.45, 7.3], "N12": [11.59, 7.49, 3.46], "N13": [0.51, 0.34, 4.69], "N14": [11.84, 6.14, 11.01], "N15": [1.89, 5.86, 1.93], "N16": [-0.2, 3.01, 0.3], "N17": [7.74, 4.02, 9.64], "N18": [2.92, 6.78, 10.64], "N19": [6.68, 0.52, 10.71], "N20": [10.61, 3.16, 5.19], "O21": [3.92, 6.02, 3.93], "O22": [7.98, 4.08, 4.97], "O23": [8.92, 4.46, 7.3], "O24": [6.73, 4.95, 0.52], "O25": [9.63, 2.28, 8.35], "O26": [8.79, 9.92, 0.2], "O27": [10.57, 6.12, 5.68], "O28": [1.85, 9.17, 4.85], "O29": [2.54, 2.8, 7.56], "O30": [9.46, 2.97, 2.76], "O31": [3.2, 11.35, 3.69], "O32": [6.92, 0.56, 2.13], "O33": [2.06, 4.56, 9.42], "O34": [8.93, 7.74, 4.4], "O35": [6.54, 7.03, 8.44], "O36": [5.43, 2.13, 3.46], "O37": [8.08, 1.61, 4.38], "O38": [3.67, 5.8, 7.96], "O39": [4.35, 5.2, 1.32], "O40": [0.36, 2.37, 2.86], "O41": [11.3, 8.68, 9.73], "O42": [5.16, 6.63, 6.15], "O43": [5.59, 2.44, 9.02], "O44": [0.9, 9.08, 7.18], "O45": [1.57, 0.88, 11.17], "O46": [10.46, 4.46, 9.43], "O47": [3.73, 4.32, 5.83], "O48": [0.88, 5.04, 4.41], "O49": [5.04, 1.81, 0.3], "O50": [1.63, 2.74, 5.1], "O51": [3.3, 9.46, 11.58], "O52": [7.85, 8.63, 2.26], "O53": [4.09, 7.69, 2.33], "O54": [0.49, 4.34, 7.08], "O55": [3.92, 1.74, 5.64], "O56": [10.64, 1.11, 10.55], "O57": [4.25, 10.2, 7.05], "O58": [8.82, 10.91, 9.17], "O59": [4.41, 8.71, 4.84], "O60": [7.68, 6.39, 6.2], "O61": [1.29, 9.88, 2.48], "O62": [11.31, 11.01, 8.44], "O63": [7.36, 8.97, 9.81], "O64": [6.49, 8.84, 6.5], "O65": [10.79, 8.93, 5.56], "O66": [0.68, 2.49, 9.22], "O67": [7.64, 2.49, 0.63], "O68": [10.43, 9.51, 2.14], "O69": [8.31, 6.04, 2.57], "O70": [6.32, 7.25, 3.83], "Si71": [7.95, 4.17, 11.35], "Si72": [6.58, 1.28, 0.72], "Si73": [6.5, 7.27, 6.83], "Si74": [11.42, 4.7, 5.72], "Si75": [4.72, 7.48, 3.86], "Si76": [5.26, 1.36, 10.18], "Si77": [3.51, 6.12, 2.35], "Si78": [9.15, 8.89, 1.35], "Si79": [1.83, 10.48, 3.87], "Si80": [2.94, 2.93, 6.01], "Si81": [4.4, 1.12, 4.25], "Si82": [6.09, 8.05, 9.62], "Si83": [3.78, 10.1, 8.61], "Si84": [0.57, 9.61, 8.66], "Si85": [5.26, 9.67, 5.84], "Si86": [7.92, 10.36, 10.37], "Si87": [3.96, 8.17, 10.79], "Si88": [9.54, 5.86, 1.53], "Si89": [7.63, 4.78, 6.4], "Si90": [11.87, 8.76, 2.27], "Si91": [5.44, 5.73, 11.47], "Si92": [0.53, 9.64, 5.71], "Si93": [7.81, 7.39, 3.3], "Si94": [6.11, 3.98, 9.0], "Si95": [10.92, 4.71, 10.96], "Si96": [0.54, 5.82, 3.02], "Si97": [-0.7, 3.27, 1.98], "Si98": [10.08, 0.9, 9.03], "Si99": [10.47, 7.53, 4.8], "Si100": [3.39, 5.48, 9.53], "Si101": [2.67, 10.72, 10.69], "Si102": [11.21, 7.77, 11.09], "Si103": [0.3, 2.05, 4.48], "Si104": [6.72, 1.08, 3.67], "Si105": [1.36, 3.61, 8.29], "Si106": [9.04, 2.97, 4.35], "Si107": [9.17, 3.78, 8.72], "Si108": [1.47, 6.44, 0.34], "Si109": [4.63, 5.24, 6.79], "Zr110": [0.36, 1.9, 10.71]}}, "gap_in_hse06_ev": 5.61, "gap_in_r2scan_ev": 4.63, "levels": [{"charges": "+1/0", "above_valence_edge_in_hse06_ev": 0.05, "below_conduction_edge_in_hse06_ev": 5.55, "above_valence_edge_in_r2scan_ev": -0.39, "notes_on_hse06": ["Here a carrier lies mainly on the film's atoms beyond the defect's first neighbours at charge +1, in a trap that the film has anyway or that the defect made."]}, {"charges": "0/−1", "above_valence_edge_in_hse06_ev": 5.18, "below_conduction_edge_in_hse06_ev": 0.42, "above_valence_edge_in_r2scan_ev": 4.45}], "vertical_levels": [{"from_charge": "0", "to_charge": "−1", "above_valence_edge_in_hse06_ev": 6.18, "below_conduction_edge_in_hse06_ev": -0.58, "notes_on_hse06": ["Here it lies within the conduction band."]}, {"from_charge": "−1", "to_charge": "0", "above_valence_edge_in_hse06_ev": 4.07, "below_conduction_edge_in_hse06_ev": 1.53}], "states_in_hse06": [{"charge": "+1", "unpaired_electrons": 1, "carriers": "some trapped elsewhere in the film", "lowest_of_the_charges_tried_at_fermi_levels": "below 0.05 eV", "formation_energy_in_r2scan_ev": -0.6, "correction_included_in_hse06_ev": 0.51, "bonds_of_the_added_Zr": "O at 1.90, O at 1.97, O at 2.02, N at 2.11, O at 2.22 Å", "atoms_with_most_spin": [{"atom": "N9", "spin": 0.45, "from_the_added_atom_angstrom": 4.1, "bonds": "Si at 1.75, Si at 1.75, Si at 1.76 Å"}, {"atom": "N16", "spin": 0.44, "from_the_added_atom_angstrom": 2.1, "bonds": "Si at 1.73, Si at 1.73, Zr at 2.11 Å"}], "other_minima": [{"uncorrected_energy_over_this_in_hse06_ev": 0.16, "unpaired_electrons": 1}], "unpaired_electrons_tried_in_either_method": [1], "starts": {"HSE06": 4, "r²SCAN": 11}, "largest_force_ev_per_angstrom": 0.032, "relaxed_positions_of_atoms_that_moved_over_0.15_angstrom": {"N4": [2.18, 9.83, 9.23], "N6": [10.85, 5.25, 2.42], "N7": [4.0, 0.36, 9.58], "N13": [0.36, 0.45, 4.55], "N16": [-0.38, 3.25, 0.43], "O25": [9.64, 2.3, 8.18], "O26": [8.92, 9.89, 0.08], "O28": [1.76, 9.38, 5.19], "O30": [9.38, 3.1, 2.8], "O40": [0.33, 2.53, 2.82], "O44": [0.3, 10.06, 7.35], "O45": [1.73, 0.53, 11.33], "O51": [3.46, 9.28, 11.59], "O56": [9.85, 1.75, 10.67], "O61": [1.4, 9.8, 2.62], "O62": [11.34, 11.17, 9.63], "Si84": [0.53, 9.77, 8.89], "Si87": [4.06, 8.04, 10.74], "Si92": [0.33, 9.91, 5.77], "Si97": [-0.79, 3.47, 2.1], "Si98": [9.81, 1.07, 9.2], "Si101": [2.82, 10.51, 10.72], "Zr110": [0.21, 1.68, 10.83]}}, {"charge": "0", "unpaired_electrons": 0, "lowest_of_the_charges_tried_at_fermi_levels": "above 0.05 eV and below 5.18 eV", "formation_energy_in_r2scan_ev": -0.98, "bonds_of_the_added_Zr": "O at 1.92, O at 1.99, N at 2.02, O at 2.03, O at 2.30 Å", "other_minima": [{"uncorrected_energy_over_this_in_hse06_ev": 0.18, "unpaired_electrons": 0}], "unpaired_electrons_tried_in_either_method": [0], "starts": {"HSE06": 2, "r²SCAN": 8}, "largest_force_ev_per_angstrom": 0.008, "relaxed_positions_of_atoms_that_moved_over_0.15_angstrom": {"N1": [5.56, 7.28, 11.05], "N4": [2.18, 9.82, 9.23], "N6": [10.83, 5.24, 2.41], "N7": [4.01, 0.35, 9.58], "N8": [4.63, 8.62, 9.21], "N13": [0.38, 0.46, 4.56], "N16": [-0.18, 3.24, 0.42], "O25": [9.6, 2.28, 8.18], "O28": [1.77, 9.37, 5.17], "O40": [0.37, 2.54, 2.84], "O44": [0.32, 10.02, 7.34], "O45": [1.75, 0.54, 11.33], "O51": [3.46, 9.27, 11.58], "O56": [9.89, 1.76, 10.67], "O61": [1.41, 9.79, 2.61], "O62": [11.34, 11.14, 9.61], "O66": [0.6, 2.53, 9.1], "O68": [10.53, 9.6, 2.07], "O70": [6.34, 7.4, 3.82], "Si84": [0.52, 9.76, 8.9], "Si87": [4.04, 8.02, 10.73], "Si92": [0.34, 9.91, 5.76], "Si97": [-0.73, 3.45, 2.03], "Si98": [9.83, 1.07, 9.22], "Si101": [2.81, 10.5, 10.72], "Zr110": [0.26, 1.75, 10.82]}}, {"charge": "−1", "unpaired_electrons": 1, "carriers": "on or beside the defect", "lowest_of_the_charges_tried_at_fermi_levels": "above 5.18 eV", "formation_energy_in_r2scan_ev": 3.47, "correction_included_in_hse06_ev": 0.2, "bonds_of_the_added_Zr": "O at 2.02, N at 2.06, O at 2.07, O at 2.17, O at 2.34 Å", "atoms_with_most_spin": [{"atom": "Zr110", "spin": 0.71}], "unpaired_electrons_tried_in_either_method": [1], "starts": {"HSE06": 1, "r²SCAN": 9}, "largest_force_ev_per_angstrom": 0.009, "relaxed_positions_of_atoms_that_moved_over_0.15_angstrom": {"N1": [5.56, 7.26, 11.02], "N4": [2.19, 9.84, 9.23], "N6": [10.81, 5.24, 2.42], "N7": [4.09, 0.29, 9.55], "N8": [4.61, 8.56, 9.15], "N13": [0.38, 0.45, 4.57], "N16": [-0.2, 3.24, 0.45], "O23": [8.89, 4.59, 7.38], "O25": [9.55, 2.28, 8.06], "O26": [8.93, 9.93, 0.11], "O28": [1.77, 9.37, 5.17], "O35": [6.71, 7.02, 8.38], "O40": [0.35, 2.54, 2.87], "O44": [0.34, 9.99, 7.35], "O45": [1.95, 0.63, 11.35], "O51": [3.47, 9.23, 11.54], "O56": [9.84, 1.93, 10.55], "O61": [1.4, 9.79, 2.61], "O62": [11.31, 11.11, 9.63], "O66": [0.5, 2.4, 8.91], "O69": [8.22, 6.13, 2.5], "O70": [6.34, 7.4, 3.81], "Si83": [3.83, 9.96, 8.56], "Si84": [0.52, 9.77, 8.92], "Si87": [4.02, 7.98, 10.68], "Si92": [0.34, 9.9, 5.77], "Si97": [-0.75, 3.44, 2.03], "Si98": [9.87, 1.14, 9.17], "Si100": [3.35, 5.33, 9.53], "Si101": [2.87, 10.51, 10.72], "Zr110": [0.32, 1.72, 10.86]}}], "notes_on_the_results": {"warnings": ["HSE06 often shares a hole between two O in silica, as at five of our six sites of Al there, where spin resonance finds it on one."]}}